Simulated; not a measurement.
{"formula": "Y2W3O12", "space_group": "Pbcn", "property": "point defect", "of": {"defect": "Y vacancy"}, "method": {"name": "r²SCAN supercell at one k-point, searched from several starting structures in PBEsol, corrected for its size, and set against HSE06's band edges", "program": "VASP 6.6.1, with our DFT code for the band edges and the permittivity, and pydefect 0.10.1 for the correction", "known_error": "This sort of defect wasn't checked systematically, but donors' levels deeper than 0.1 eV were 0.4 eV from measured ones on average, and anion vacancies' 0.6 eV; formation energies were 0.5 eV off for Schottky and Frenkel pairs, nearly all in halides, and a like calculation of neutral oxygen vacancies was 0.8 eV off."}, "notes": ["Charges from +3 to −3 were calculated, in a supercell of 68 atoms whose images lie 10.1 Å apart. There, at one mean-value k-point, away from Γ, VASP relaxed 72 defect structures with PBEsol, and then, with r²SCAN, the best at each charge that the defect held. A relaxation stops, often at its first step in the second functional, once it is predicted to gain under 4 meV more in the first or 8 meV in the second, and that gain is counted. One that runs out of steps may have up to 50 meV left. The size correction (after Kumagai and Oba) uses a static permittivity of 5.9 to 6.3 by axis.", "The band edges are HSE06's, by our DFT code, 6.2 eV apart. Aligned by the mean electrostatic potential, HSE06's valence-band top lies 0.71 eV below r²SCAN's, and its conduction-band bottom 0.42 eV above r²SCAN's, whose gap is 5.02 eV with the supercell's settings. These values leave out spin–orbit coupling, which narrows the ground state's gap by 0.02 eV. Unless it is said below, a deep level stays put while those edges move, so its depth changes by that edge's shift.", "Only the nearest neighbours are listed, so longer bonds may be left out.", "The remaining notes are on the crystal's structure and ground state.", "A real form can lie above another if it is made at high pressure or temperature. DFT can also misrank two forms, as r²SCAN puts rutile above anatase, and hcp Co above bcc.", "In a wide-gap oxide of Ti, V, Nb, Ta, Mo or W, the gap in r²SCAN is typically 0 to 15% below the measured edge of absorption, by our tests."], "caution": "Some of these results are doubtful; see the notes after them.", "values": {"stable_charges": null, "transition_levels": null, "formation_energy_with_fermi_level_at_valence_band_top_eV": null, "formation_energy_with_fermi_level_in_mid_gap_eV": null}, "structure": {"cell": {"a": 14.05, "b": 10.05, "c": 10.158}, "sites": [["Y", "8d", 0.1179, 0.2508, 0.032], ["W", "4c", 0, 0.5256, 0.25], ["W", "8d", 0.143, 0.1085, 0.3844], ["O", "8d", 0.0329, 0.1802, 0.431], ["O", "8d", 0.0616, 0.3727, 0.8646], ["O", "8d", 0.0831, 0.4232, 0.1662], ["O", "8d", 0.139, 0.0658, 0.9121], ["O", "8d", 0.1627, 0.1394, 0.2145], ["O", "8d", 0.236, 0.18, 0.4794]], "relaxed_in": "r²SCAN", "starting_structure": "a calculated one from the Materials Project"}, "ground_state": {"method": "r²SCAN", "program": "our DFT code", "energy_above_hull_meV_per_atom": 17, "magnetic_order": "none"}, "notes_on_the_results": {"notes": ["The defect's levels aren't settled, since at a charge of +3 and −1 the whole cell rearranged. Started from the same rearrangement, the perfect supercell gains nothing that matters in PBEsol, so the rearrangement is the defect's own, and reaches too far for this cell.", "The study goes on without counting those runs of the defect, so none of the numbers below is settled. That leaves no calculated state at a charge of +3 and −1, though one there may be stable. It may lie far lower, so any formation energy below may be far too high, and any charge beyond those that were calculated is a guess. As the Fermi level rises through the gap, the defect's charge goes from +2 to +1, then 0, then −2, then −3. (+2/+1) lies 0.63 eV above the valence-band top and 5.53 eV below the conduction-band bottom. (+1/0) lies 1.51 eV above the valence-band top and 4.64 eV below the conduction-band bottom. (0/−2) isn't settled: at a charge of −1, a state that holds its hole may be missing. The charge of 0 may not be stable at all, since the state at a charge of −1 may lie lower. (−2/−3) lies 3.08 eV above the valence-band top and 3.08 eV below the conduction-band bottom: its hole traps itself on a single O (one with 1 W neighbour). That comes from the closed shell's own orbital, counted from the band edge, which avoids the self-interaction that spreads such a carrier. This level moves with that edge, so HSE06's shift is no part of its depth.", "At a charge of −3, its 6 nearest O (at first 2.23 to 2.27 Å away) move about 0.35 Å outwards. At a charge of 0, with one unpaired electron and 92% of the atoms' spin on two O, one O atom nearby moves 3.2 Å, into the empty site, and then has 1 O at 1.37 Å, while one other O atom moves 2.6 Å towards the site. At a charge of +1, one O atom nearby moves 3.7 Å, into the empty site, and then has 2 O at 1.48 Å, while one other O atom moves 2.6 Å towards the site. At a charge of +2, with one unpaired electron and 94% of the atoms' spin on two O and one W, one O atom nearby moves 3.6 Å, into the empty site, and then has 2 O at 1.44 Å, while one other O atom moves 2.6 Å towards the site. At a charge of −2 the defect has the trapped hole. 68% of its orbital is on one O, with 17% on another O and 6% on one W nearby. The first O's bond to W, of 1.72 Å, lengthens by 0.12 Å.", "Formation energy, not settled: 5.99 eV with the Fermi level in mid-gap (4.51 eV at the valence-band top and −3.25 eV at the conduction-band bottom), under the conditions of growth that favour the defect most, with a chemical potential, counted from the element at 0 K, of −8.69 eV for Y, in equilibrium with O₂ gas at 1000 K and 1 bar and solid WO₃ from the Materials Project. Under the conditions that favour it least, it costs 2.05 eV more. Where the energy is below zero, the defect would form until it had moved the Fermi level.", "At a charge of −2 the defect can capture an electron from the conduction-band bottom, which frees 3.08 eV. Its luminescence isn't settled, since its levels aren't, so these numbers are only for information. The atoms then move, by 5.9 amu^½ Å in mass-weighted distance, and give 1.19 eV to phonons, so the emission peaks at 1.88 eV. Of that relaxation, 0.41 eV is the correction for the cell's size, mostly for the ions' polarisation beyond it. The motion and its forces are only those within the cell. By the forces that set off that motion, the phonons' mean energy is 82 meV, and so the Huang–Rhys factor is 14. That makes the band 0.74 eV wide at half its height in the cold, and 0.77 eV at 300 K. The two states' parabolas cross 0.74 eV up, which is the classical barrier to capture without light. Any error in HSE06's gap passes into these energies.", "At a charge of +3, +2, +1, 0 and −1 at least one starting structure didn't settle, or rearranged the whole cell, and is left out. At a charge of −1 or above, the vacancy's holes can bond the anions around it in many ways. So further starting structures brought those anions together, or moved one towards the empty site. The most promising new structures, if any, were also relaxed in r²SCAN, and count where it finds them clearly lower. A still lower one isn't ruled out.", "These further numbers aren't settled. States at a charge of +3 and −1 aren't counted, since the whole cell rearranged. If they are counted, then by r²SCAN's own states, at +3, +2, +1, 0, −1, −2 and −3, without the trapped one, (+3/+2) lies 0.50 eV above the valence-band top, (0/−3) lies 2.86 eV above the valence-band top, the metastable (−1/−2) lies 2.90 eV below the conduction-band bottom and the uncounted state at a charge of −1 misses being stable by 0.19 eV.", "The remaining notes are on the crystal's structure and ground state.", "The crystal lies 17 meV per atom above another structure of this formula, one built by analogy in space group C2/c."]}, "run_times": {"this_property": ["Our DFT code, r²SCAN single point (68 atoms, 8 k-points): 15 s on 16 vCPUs (AMD EPYC).", "Our DFT code, HSE06 single point with band energies (68 atoms, 4 k-points, bands at 3 k-points): 12 min on 32 vCPUs (AMD EPYC).", "Our DFT code, r²SCAN single point with band energies (68 atoms, 18 k-points, bands at 4 k-points): 21 s on 16 vCPUs (AMD EPYC).", "Our DFT code, r²SCAN DFPT Γ-point phonons, permittivity and Born charges with their ground state (68 atoms, 8 k-points, further k-points of its own for the field's response): 7.8 min on 16 vCPUs (AMD EPYC).", "pydefect, finite-size charge corrections, 85 runs: 2 to 11 s each on 4 vCPUs, summing to 4.4 min.", "Its runs, timed or not, include those on the perfect crystal, and any on an element, but not those behind its hull of competing phases."]}}